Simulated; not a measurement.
{"formula": "La2FeCo", "space_group": "R3m", "property": "plasma frequency and Fermi velocity", "method": {"name": "r²SCAN+rVV10", "program": "The DFT code and BoltzTraP2 26.3.1", "known_error": "In our tests on 28 metals, its plasma frequencies missed the measured ones by 13% in the median and were mostly too high, most of all in the magnets Fe and FeSn, at 1.7 and 2.6 times the measured."}, "notes": ["BoltzTraP2 interpolated the bands from 598 irreducible k-points. The sums over the Fermi surface are at 300 K, without spin–orbit coupling. The plasma frequency is Drude's, unscreened. All electrons are taken to have one mean free path λ, which isn't calculated. Correlations that make electrons heavier are left out.", "These are the figures of the magnetic order that is given, and can change much with that order.", "The remaining notes are on the crystal's structure and ground state.", "r²SCAN puts the magnetic metals Cr, Fe and Co too low in energy beside many of their compounds, so one that has been made can seem unstable, most of all where that element is among its competing phases.", "r²SCAN+rVV10 can give a metal moments that are too large, or that the real one lacks, and can choose the wrong order."], "structure": {"cell": {"a": 4.04, "c": 21.995}, "sites": [["La", "3a", 0, 0, 0], ["La", "3a", 0, 0, 0.1761], ["Fe", "3a", 0, 0, 0.421], ["Co", "3a", 0, 0, 0.7546]], "relaxed_in": "r²SCAN+rVV10", "starting_structure": "a calculated one from the Alexandria database"}, "values": {"plasma_frequency_eV": 2.94, "rms_fermi_velocity_1e5_m_per_s": 3.68, "resistivity_times_mean_free_path_1e-16_ohm_m2": 21.8, "lowest_plasma_frequency_eV": 2.48, "highest_plasma_frequency_eV": 3.14, "resistivity_times_mean_free_path_along_best_axis_1e-16_ohm_m2": 19.4, "resistivity_times_mean_free_path_along_worst_axis_1e-16_ohm_m2": 28.8, "spin_polarisation_of_current_percent": 43}, "ground_state": {"method": "r²SCAN+rVV10", "program": "dft", "energy_above_hull_meV_per_atom": 179, "magnetic_order": "ferromagnetic"}, "notes_on_the_results": {"notes": ["The plasma frequency is 3.14 eV in the ab plane and 2.48 along c, with a root mean square of 2.94.", "The resistivity times λ is 19.4 × 10⁻¹⁶ Ω m² in the ab plane and 28.8 along c, with a harmonic mean of 21.8.", "The mean plasma frequency is 2.48 eV for the majority spin and 1.57 eV for the minority spin, which add in squares. In these sums the two spins have 0.45 and 0.18 states per eV and atom, with root-mean-square velocities of 3.67 and 3.71 × 10⁵ m/s. With one relaxation time, the current's spin polarisation is 43%, in favour of the majority spin."]}, "run_times": {"this_property": ["r²SCAN+rVV10 single point with band energies, 5 runs (4 atoms, 2,704 k-points, spin-polarised): from 34 s (bands at 98 k-points) to 69 s (bands at 598 k-points) on 16 vCPUs (AMD EPYC), summing to 4.1 min.", "BoltzTraP2, band interpolation and Boltzmann transport, 3 runs (4 atoms): from 4 s (6 bands, 98 irreducible k-points) to 5 s (7 bands, 598 irreducible k-points) on 4 vCPUs (AMD EPYC), summing to 14 s.", "Together these used 67 vCPU-minutes."]}}